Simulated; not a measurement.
{"series": "Core levels after a step on bare Mo(110): first L is adsorbed alone; and in this step it breaks at its C–H bond", "what_changes": "the ligand L", "about": "These values are gathered from the members' own records, and the series may have further members that aren't given here. A pair of members is compared in the methods that have both. The methods disagree on it if two put it in opposite orders, each by more than any stated margin, and it's otherwise too close to tell if one is within that margin. Signs are counted likewise. A percentage is null where the mean size is within the margin. Agreement between methods doesn't show that they're right.", "quantities": [{"quantity": "C 1s binding energy from the Fermi level, in eV", "methods_and_checks": ["Plane-wave PAW DFT in VASP 6.6.1, as the difference of total energies with and without a core hole, corrected on a surface for the hole's periodic images. Each functional takes the same structure, which r²SCAN+rVV10 in our DFT code relaxed, mostly from a learned potential's proposal. Each element's binding energies are tied to one measured line, so the functionals' agreement on their size shows little, and it's their changes between members that test them. The runs have a frozen core, and on our test molecules r²SCAN's 2p shifts of Al, Si, P and S were on average 6 to 7% larger than all-electron PySCF's, by up to 0.6 eV, and some metals' were off by as large a share or more. A small shift whose initial- and final-state parts nearly cancel can be off by a larger one. A member with unlike atoms of an element gives the sort that its note names. Unless the quantity names an element, that atom can be of another element from one member to the next, as the one that binds comes first. Outside metals each face has its own zero, its vacuum level, so a change of binding energy between faces includes that of their potentials, and spectra wouldn't show it as it stands. Members can differ in their site and coverage, and their own records have the known errors."], "members": [{"member": "Cp", "note": "1s of C in C5H4, bonded to 2 C, and to 2 Mo of the surface; its sort is unchecked against measurements", "r²SCAN": 283.87, "RPBE": 283.91, "PBEsol": 284.08}, {"member": "Et", "note": "1s of C in C2H4, bonded to 2 H and C, and to 3 Mo of the surface", "r²SCAN": 284.33, "RPBE": 284.4, "PBEsol": 284.5}, {"member": "Me", "note": "1s of C in CH2, bonded to 2 H, and to 3 Mo of the surface", "r²SCAN": 283.34, "RPBE": 283.44, "PBEsol": 283.57}, {"member": "NMe₂", "note": "1s of C in C2H5N, bonded to 2 H and N, and to 3 Mo of the surface; its sort is unchecked against measurements", "r²SCAN": 284.9, "RPBE": 284.95, "PBEsol": 285.05}, {"member": "OMe", "note": "1s of C in CH2O, bonded to 2 H and O, and to 2 Mo of the surface", "r²SCAN": 285.27, "RPBE": 285.3, "PBEsol": 285.4}], "agreement": {"margin": 0.1, "all methods": {"on_each_member's_sign": {"agree": 5, "disagree": 0}, "on_each_pair's_order": {"agree": 10, "disagree": 0}}, "RPBE against r²SCAN": {"on_each_member's_sign": {"agree": 5, "disagree": 0}, "on_each_pair's_order": {"agree": 10, "disagree": 0}, "mean_difference": 0.058, "mean_absolute_difference_as_percent_of_the_mean_size": 0.0, "mean_absolute_difference_in_changes_between_members_as_percent_of_their_mean_size": 3.5}, "PBEsol against r²SCAN": {"on_each_member's_sign": {"agree": 5, "disagree": 0}, "on_each_pair's_order": {"agree": 10, "disagree": 0}, "mean_difference": 0.178, "mean_absolute_difference_as_percent_of_the_mean_size": 0.1, "mean_absolute_difference_in_changes_between_members_as_percent_of_their_mean_size": 5.3}}}, {"quantity": "shift from the substrate's own line, of a surface atom that the species has changed, in eV", "methods_and_checks": ["Plane-wave PAW DFT in VASP 6.6.1, as the difference of total energies with and without a core hole, corrected on a surface for the hole's periodic images. Each functional takes the same structure, which r²SCAN+rVV10 in our DFT code relaxed, mostly from a learned potential's proposal. Each element's binding energies are tied to one measured line, so the functionals' agreement on their size shows little, and it's their changes between members that test them. The runs have a frozen core, and on our test molecules r²SCAN's 2p shifts of Al, Si, P and S were on average 6 to 7% larger than all-electron PySCF's, by up to 0.6 eV, and some metals' were off by as large a share or more. A small shift whose initial- and final-state parts nearly cancel can be off by a larger one. A member with unlike atoms of an element gives the sort that its note names. Unless the quantity names an element, that atom can be of another element from one member to the next, as the one that binds comes first. Outside metals each face has its own zero, its vacuum level, so a change of binding energy between faces includes that of their potentials, and spectra wouldn't show it as it stands. Members can differ in their site and coverage, and their own records have the known errors."], "members": [{"member": "Cp", "note": "3d5/2 of surface Mo bonded to H and 10 Mo, and to C of the species; its sort is unchecked against measurements", "r²SCAN": -0.3, "RPBE": -0.3, "PBEsol": -0.3}, {"member": "Et", "note": "3d5/2 of surface Mo bonded to H and 10 Mo, and to 2 C of the species", "r²SCAN": -0.01, "RPBE": -0.03, "PBEsol": -0.04}, {"member": "Me", "note": "3d5/2 of surface Mo bonded to 10 Mo, and to C of the species", "r²SCAN": -0.07, "RPBE": -0.1, "PBEsol": -0.11}, {"member": "NMe₂", "note": "3d5/2 of surface Mo bonded to 10 Mo, and to N and C of the species; its sort is unchecked against measurements", "r²SCAN": 0.02, "RPBE": -0.01, "PBEsol": -0.01}, {"member": "OMe", "note": "3d5/2 of surface Mo bonded to 10 Mo, and to O of the species", "r²SCAN": -0.05, "RPBE": -0.07, "PBEsol": -0.06}], "agreement": {"margin": 0.1, "all methods": {"on_each_member's_sign": {"agree": 1, "disagree": 0, "too_close_to_tell": 4}, "on_each_pair's_order": {"agree": 4, "disagree": 0, "too_close_to_tell": 6}}, "RPBE against r²SCAN": {"on_each_member's_sign": {"agree": 1, "disagree": 0, "too_close_to_tell": 4}, "on_each_pair's_order": {"agree": 4, "disagree": 0, "too_close_to_tell": 6}, "mean_difference": -0.02, "mean_absolute_difference_as_percent_of_the_mean_size": null, "mean_absolute_difference_in_changes_between_members_as_percent_of_their_mean_size": 10.0}, "PBEsol against r²SCAN": {"on_each_member's_sign": {"agree": 1, "disagree": 0, "too_close_to_tell": 4}, "on_each_pair's_order": {"agree": 4, "disagree": 0, "too_close_to_tell": 6}, "mean_difference": -0.022, "mean_absolute_difference_as_percent_of_the_mean_size": null, "mean_absolute_difference_in_changes_between_members_as_percent_of_their_mean_size": 14.3}}}]}